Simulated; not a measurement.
{"formula": "CsCuAlF6", "space_group": "Pnma", "property": "Bader charges", "method": {"name": "r²SCAN+U (U = 3 eV on Cu), with Bader's analysis of the density", "program": "our DFT code", "known_error": "In our tests on over 100 crystals, our DFT code's and VASP's mean charges of an element differed by 0.01 e in the median, and by about 0.3 e at most, in perchlorates, where our DFT code's match a calculation with all the electrons."}, "notes": ["Sites are numbered by element in the order of the structure's list, and are given only where an element's atoms differ by 0.05 e or more.", "A Bader charge is not an oxidation state: in a salt it's usually smaller, and in an alloy it also counts how the atoms share the space.", "Our own script averages the atoms' charges, and gives any maximum of the density on a bond between two like atoms of a non-metal or metalloid to those atoms.", "The remaining notes are on the crystal's structure and ground state.", "In our tests on five chlorides and bromides, the gap in r²SCAN with a U was up to 1.5 eV too narrow. We have tested no fluoride, whose gap may be several eV too narrow.", "r²SCAN+U can choose the wrong magnetic order, or give one to a crystal that really has none."], "values": {"mean_charges_e": {"Cs": 0.94, "Cu": 1.48, "Al": 2.64, "F": -0.84}, "charges_of_unlike_sites_e": {"F1": -0.9, "F2": -0.74, "F3": -0.86, "F4": -0.86}, "mean_basin_volumes_Å3": {"Cs": 34.2, "Cu": 8.8, "Al": 3.0, "F": 13.5}}, "structure": {"cell": {"a": 6.992, "b": 7.141, "c": 10.173}, "sites": [["Cs", "4c", 0.0114, 0.25, 0.3711], ["Cu", "4c", 0.2215, 0.25, 0.743], ["Al", "4a", 0, 0, 0], ["F", "4c", 0.0355, 0.25, 0.0381], ["F", "4c", 0.4669, 0.25, 0.8236], ["F", "8d", 0.1499, 0.0208, 0.8577], ["F", "8d", 0.2064, 0.553, 0.0975]], "relaxed_in": "r²SCAN+U (U = 3 eV on Cu)", "starting_structure": "a calculated one from the Materials Project"}, "ground_state": {"method": "r²SCAN+U", "program": "our DFT code", "energy_above_hull_meV_per_atom": 0, "magnetic_order": "antiferromagnetic"}, "run_times": {"this_property": ["Our DFT code, r²SCAN+U single point with Bader charges (36 atoms, 72 k-points, spin-polarised): 1.7 min on 16 vCPUs (AMD EPYC)."]}}